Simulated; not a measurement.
{"formula": "VFe3", "space_group": "Fm-3m", "property": "Bader charges", "method": {"name": "r²SCAN, with Bader's analysis of the density", "program": "our DFT code", "known_error": "In our tests on over 100 crystals, our DFT code's and VASP's mean charges of an element differed by 0.01 e in the median, and by about 0.3 e at most, in perchlorates, where our DFT code's match a calculation with all the electrons."}, "notes": ["Sites are numbered by element in the order of the structure's list, and are given only where an element's atoms differ by 0.05 e or more.", "A Bader charge is not an oxidation state: in a salt it's usually smaller, and in an alloy it also counts how the atoms share the space.", "Our own script averages the atoms' charges, and gives any maximum of the density on a bond between two like atoms of a non-metal or metalloid to those atoms.", "Electrons between the atoms, as in an electride, count as an atom's unless the density has a maximum there.", "The remaining notes are on the crystal's structure and ground state.", "r²SCAN puts the magnetic metals Cr, Fe and Co too low in energy beside many of their compounds, so one that has been made can seem unstable, most of all where that element is among its competing phases.", "r²SCAN can give a metal moments that are too large, or that the real one lacks, and can choose the wrong order."], "caution": "The crystal's structure or ground state is in some doubt; see the notes after the results.", "values": {"mean_charges_e": {"V": 0.89, "Fe": -0.3}, "charges_of_unlike_sites_e": {"Fe1": -0.18, "Fe2": -0.35}, "mean_basin_volumes_Å3": {"V": 10.2, "Fe": 12.7}}, "structure": {"cell": {"a": 5.783}, "sites": [["V", "4a", 0, 0, 0], ["Fe", "4b", 0.5, 0.5, 0.5], ["Fe", "8c", 0.25, 0.25, 0.25]], "relaxed_in": "r²SCAN", "starting_structure": "a calculated one from the Open Quantum Materials Database"}, "ground_state": {"method": "r²SCAN", "program": "our DFT code", "energy_above_hull_meV_per_atom": 12, "magnetic_order": "ferrimagnetic"}, "repeats": [{"of": "Bader's analysis", "report": ["The program critic2 divided VASP's r²SCAN density of our DFT code's structure among the atoms by Bader's method.", "Bader charges, in e, as each element's mean: V +0.86 and Fe −0.29.", "Where an element's atoms differ, their charges by site are: Fe1 −0.18 and Fe2 −0.34."]}], "notes_on_the_results": {"notes": ["The remaining notes are on the crystal's structure and ground state.", "The crystal lies 12 meV per atom above another structure of this formula, one from our own calculations in space group Immm."]}, "run_times": {"this_property": ["Our DFT code, r²SCAN single point with Bader charges (4 atoms, 16×16×16 k-mesh, spin-polarised): 30 s on 4 vCPUs (AMD EPYC)."]}}